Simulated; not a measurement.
{"formula": "MgSnSb2", "space_group": "I-42d", "property": "second-order optical susceptibility", "method": {"name": "r²SCAN perturbation theory to third order, for the electrons at low frequency with the ions held, on the structure from r²SCAN+rVV10", "program": "The DFT code, with our own scripts for the figures over directions", "known_error": "In our tests on CdTe, ZnGeP₂, GaAs and ZnO, whose gaps in r²SCAN are under 1.5 eV, the largest entries were 1.2, 1.2, 1.35 and 3.2 times those measured with infrared light (ZnO's by Zu et al., arXiv:2304.14532), and a smaller entry was far rougher."}, "notes": ["The response has local fields but no excitons, and keeps r²SCAN's own gap, which is about 0.8 eV on its k-mesh, though a mesh can miss the band edges.", "d is half of χ⁽²⁾, in Voigt's notation with x, y and z along a, b and c. Symmetry, and Kleinman's at low frequency, gives the entries that aren't listed, and all change sign in the inverted crystal.", "A powder's d is Kurtz and Perry's root mean square over orientations, which ignores phase matching. The largest d is a size, without its sign.", "A direction in square brackets is a lattice vector's.", "The values leave out spin–orbit coupling.", "The remaining notes are on the crystal's structure and ground state.", "Without spin–orbit coupling, a narrow gap in r²SCAN+rVV10 of a compound of Sb, Te, Hg or Tl can be too wide as well as too narrow.", "With spin–orbit coupling a gap in r²SCAN+rVV10 is usually too narrow, so it needn't be nearer the real one than the gap without."], "values": {"powder_d_pm_per_V": 217, "largest_d_with_pump_and_harmonic_polarised_alike_pm_per_V": 296, "light_polarised_for_that_d": "along [221]", "d_pm_per_V": {"d14": 256}, "refractive_indices_for_light_polarised": {"across c": 3.408, "along c": 3.525}, "miller_ratio_pm_per_V": 0.168}, "structure": {"cell": {"a": 6.538, "c": 12.842}, "sites": [["Mg", "4a", 0, 0, 0], ["Sn", "4b", 0, 0, 0.5], ["Sb", "8d", 0.249, 0.25, 0.125]], "relaxed_in": "r²SCAN+rVV10", "starting_structure": "a calculated one, made by putting other elements into a structure from the Materials Project or the Crystallography Open Database and relaxing it with the learned potential PET-OMat"}, "ground_state": {"method": "r²SCAN+rVV10", "program": "dft", "energy_above_hull_meV_per_atom": 22, "magnetic_order": "none"}, "notes_on_the_results": {"notes": ["Miller's ratio is the powder's d over the cube of the mean linear susceptibility. The run bounds its own numerical error at 0.43 pm/V in an entry of d."]}, "run_times": {"this_property": ["r²SCAN DFPT Raman tensors and χ⁽²⁾ with their ground state (8 atoms, 4×4×4 k-mesh, 7×7×7 k-mesh for the density and further k-points of its own for the field's response): 27 min on 16 vCPUs (AMD EPYC)."]}}